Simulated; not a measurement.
{"formula": "Ta2Ir3B5", "space_group": "Imm2", "property": "relaxed structure and formation energy", "method": {"name": "r²SCAN", "program": "dft", "known_error": "On alloys and other crystals with few anions or none in our tests, it missed measured formation enthalpies by 0.05 eV per atom and volumes by 1.5% on average. Its competing phases and elements may have used any of our builds. Put on one zero, their energies agreed within 0.13 meV per atom in nine of ten, but about one magnetic run in fifty ended in another state."}, "notes": ["A learned potential took the relaxation's first steps, and DFT finished it. No distortion of lower symmetry was looked for, except any that an order of spins or orbitals brings, so the crystal may be unstable against one.", "The values with spin–orbit coupling rest on a further run, with no atom moved. All the others leave it out.", "The hull is built from a list of measured and predicted phases of these elements, in the same method. Most of those were relaxed by a learned potential and then loosely by DFT, which in a few left the potential's cell as it was.", "In our tests the cohesive energies of 22 transition metals missed by 0.4 eV per atom on average, and a compound carries its elements' errors in proportion.", "The states at the Fermi level are averaged over about 0.1 eV.", "A label such as Ir1 counts that element's sites, in the structure's order.", "The formation energy is relative to bcc Ta, fcc Ir and α-rhombohedral B.", "Our list of phases has no other structure of this formula, so none was compared."], "structure": {"cell": {"a": 2.945, "b": 15.833, "c": 4.7}, "sites": [["Ta", "4d", 0, 0.3533, 0], ["Ir", "2a", 0, 0, 0.5031], ["Ir", "4d", 0, 0.0938, 1.0021], ["B", "2b", 0, 0.5, 0.659], ["B", "4d", 0, 0.2227, 0.197], ["B", "4d", 0, 0.2215, 0.8033]], "relaxed_in": "r²SCAN", "before_relaxation": {"source": "a calculated one, made by putting other elements into a structure from the Materials Project or the Crystallography Open Database and relaxing it with the learned potential PET-OMat", "space_group": "Imm2", "cell": {"a": 2.933, "b": 16.02, "c": 4.759}, "sites": [["Ta", "4d", 0, 0.3529, 0], ["Ir", "2a", 0, 0, 0.494], ["Ir", "4d", 0, 0.0955, 0.9984], ["B", "2b", 0, 0.5, 0.65], ["B", "4d", 0, 0.2235, 0.1941], ["B", "4d", 0, 0.2234, 0.8041]]}}, "values": {"formation_energy_eV_per_atom": -0.534, "energy_above_hull_meV_per_atom": 55, "cohesive_energy_eV_per_atom": 7.36, "band_gap_eV": 0.0, "states_at_fermi_level_per_eV_per_atom": 0.25, "unenhanced_sommerfeld_coefficient_mJ_per_K2_per_mol_of_atoms": 0.59, "density_g_per_cm3": 15.04, "volume_Å3_per_atom": 10.96, "magnetic_order": "none", "formation_energy_with_spin_orbit_eV_per_atom": -0.529, "band_gap_with_spin_orbit_eV": 0.0, "states_at_fermi_level_with_spin_orbit_per_eV_per_atom": 0.26, "dimensions_of_bonding": 3, "is_polar": true, "nearest_neighbours_Å": {"B–B": 1.79, "Ir–B": 2.19, "Ta–B": 2.27}, "neighbours": {"Ta": "7 B (6 at 2.27 to 2.38 and 1 at 2.82 Å), 6 Ir (2 at 2.75, 2 at 2.89 and 2 at 2.91 Å) and 2 Ta at 2.95 Å", "Ir1": "2 B at 2.19 Å (85° apart), 4 Ta at 2.75 Å and 6 Ir (4 at 2.78 and 2 at 2.95 Å)", "Ir2": "4 B (2 at 2.22, 1 at 2.23 and 1 at 2.24 Å), 5 Ir (2 at 2.78, 2 at 2.95 and 1 at 2.97 Å) and 4 Ta (2 at 2.89 and 2 at 2.91 Å)", "B1": "6 Ir (2 at 2.19 and 4 at 2.22 Å) and 2 Ta at 2.82 Å", "B2": "3 B (2 at 1.79 and 1 at 1.85 Å), 1 Ir at 2.24 Å and 3 Ta (1 at 2.27 and 2 at 2.38 Å)", "B3": "3 B (2 at 1.79 and 1 at 1.85 Å), 1 Ir at 2.23 Å and 3 Ta (1 at 2.28 and 2 at 2.37 Å)"}, "lowest_mixture_of_other_formulas": [{"formula": "Ta5B12", "space_group": "R-3m", "share_of_atoms": 0.504, "formation_energy_eV_per_atom": -0.711, "structure_is_from": "our own calculations"}, {"formula": "IrB", "space_group": "Cmcm", "share_of_atoms": 0.289, "formation_energy_eV_per_atom": -0.26, "structure_is_by_analogy": true}, {"formula": "TaIr3", "space_group": "Pm-3m", "share_of_atoms": 0.207, "formation_energy_eV_per_atom": -0.751, "structure_is_from": "the Materials Project"}], "energy_above_that_mixture_meV_per_atom": 55}, "notes_on_the_results": {"notes": ["No lower state came from starting with parallel spins.", "Its electrons could fill whole bands, but these overlap the next by at least 1.73 eV."]}, "run_times": {"relaxation_and_ground_state": ["r²SCAN single point, 5 runs (10 atoms): from 10 s (336 k-points, light settings) to 27 s (972 k-points) on 4 vCPUs (AMD EPYC), summing to 82 s.", "r²SCAN relaxation (10 atoms, 400 k-points, 6 steps): 15 s on 16 vCPUs (AMD EPYC).", "r²SCAN single point with band energies (10 atoms, 405 k-points, bands at 340 k-points): 10 s on 16 vCPUs (AMD EPYC).", "r²SCAN single point with density of states (10 atoms, 200 k-points, 1,600-point k-mesh for the density of states): 13 s on 16 vCPUs (AMD EPYC).", "r²SCAN+SOC single point with density of states (10 atoms, 200 k-points, 1,600-point k-mesh for the density of states): 31 s on 16 vCPUs (AMD EPYC).", "Together these used 24 vCPU-minutes."]}}